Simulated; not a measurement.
{"formula": "YVO4", "space_group": "I4_1/a", "property": "point defect", "of": {"defect": "F on O's site"}, "method": {"name": "HSE06 supercell at one k-point, with the atoms held where r²SCAN left them after a search in PBEsol, and corrected for its size", "program": "VASP 6.6.1, with our DFT code for the band gap and the permittivities, and pydefect 0.10.1 for the correction", "known_error": "Twenty donors' levels were 0.13 eV from measured ones on average, but the eight deeper than 0.1 eV were 0.3 off and the worst 1.2."}, "notes": ["Charges from +1 to −1 were calculated, in a supercell of 60 atoms whose images lie 9.7 Å apart. There, at one mean-value k-point, away from Γ, VASP relaxed eight defect structures with PBEsol, and then, with r²SCAN, the best at each charge that the defect held. A relaxation stops, often at its first step in the second functional, once it is predicted to gain under 4 meV more in the first or 8 meV in the second, and that gain is counted. One that runs out of steps may have up to 50 meV left. The size correction (after Kumagai and Oba) uses a static permittivity of 12.0 to 17.4 by axis.", "Only the nearest neighbours are listed, so longer bonds may be left out.", "In such a compound of V, HSE06's gap may be too wide as well as too narrow, and the levels' depths err with it.", "The remaining notes are on the crystal's structure and ground state.", "A real form can lie above another if it is made at high pressure or temperature. DFT can also misrank two forms, as r²SCAN puts rutile above anatase, and hcp Co above bcc.", "In our tests on thirteen oxides of pentavalent V, the gap in r²SCAN was from 13% narrower than the measured one to 30% wider, and more often wider."], "caution": "Some of these results are doubtful; see the notes after them.", "structure": {"origin_choice": 2, "cell": {"a": 5.028, "c": 11.203}, "sites": [["Y", "4a", 0, 0.25, 0.125], ["V", "4b", 0, 0.25, 0.625], ["O", "16f", 0.1446, 0.0034, 0.2946]], "relaxed_in": "r²SCAN", "starting_structure": "a calculated one from the Materials Project"}, "values": {"host_band_gap_eV": 4.4, "stable_charges": [1, 0], "transition_levels": [{"charges": "+1/0", "above_valence_band_eV": 2.45, "below_conduction_band_eV": 1.95}]}, "ground_state": {"method": "r²SCAN", "program": "our DFT code", "energy_above_hull_meV_per_atom": 24, "magnetic_order": "none"}, "notes_on_the_results": {"notes": ["VASP then ran HSE06 on two of the defect's structures and on the perfect cell, with the atoms held. Those are the states that were stable in r²SCAN or might become so, and the hybrid hasn't tested any other charge. The valence-band top is the perfect cell's highest level, moved by r²SCAN's step from its k-point to the true top, and the gap of 4.4 eV is HSE06's by our DFT code.", "As the Fermi level rises through the gap, the defect's charge goes from +1 to 0. (+1/0) lies 2.45 eV above the valence-band top and 1.95 eV below the conduction-band bottom. No negative state was found to be stable in the gap.", "Counting from the valence-band top, the study from r²SCAN's energies, in the same gap, has (+1/0) at 2.88 eV.", "At a charge of +1, it has 1 V at 1.89 Å and 2 Y at 2.35 to 2.46 Å, where O had 1 V at 1.72 Å and 2 Y at 2.35 to 2.38 Å. At a charge of 0, with one unpaired electron and 88% of the atoms' spin on one V, it has 1 V at 2.09 Å and 2 Y at 2.35 to 2.42 Å, where O had 1 V at 1.72 Å and 2 Y at 2.35 to 2.38 Å.", "At a charge of −1 the extra electrons spread widely from each of the search's usual starting structures that settled in PBEsol, whose conduction band lies too low. A DX centre isn't ruled out.", "The remaining notes are on the crystal's structure and ground state.", "The crystal lies 24 meV per atom above another structure of this formula, a measured one (COD 9009764) in space group I4_1/amd."]}, "run_times": {"this_property": ["Our DFT code, r²SCAN single point (12 atoms, 75 k-points): 4 s on 4 vCPUs (Intel Xeon 6975P-C).", "Our DFT code, HSE06 single point with band energies (12 atoms, 32 k-points, bands at 2 k-points): 19 s on 16 vCPUs (Intel Xeon).", "Our DFT code, r²SCAN single point with band energies (12 atoms, 128 k-points, bands at 4 k-points): 6 s on 4 vCPUs (AMD EPYC).", "Our DFT code, r²SCAN DFPT Γ-point phonons, permittivity and Born charges with their ground state (12 atoms, 75 k-points, further k-points of its own for the field's response): 27 s on 4 vCPUs (Intel Xeon 6975P-C).", "pydefect, finite-size charge corrections, 8 runs: 2 to 4 s each on 4 vCPUs (AMD EPYC), summing to 21 s.", "Its runs, timed or not, include those on the perfect crystal, and the semilocal search for the defect's structures."]}}